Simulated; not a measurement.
{"formula": "BaPd(SeO3)2", "space_group": "C2/c", "property": "large polarons", "method": {"name": "r²SCAN, by Fröhlich's model and Feynman's solution of it, from the band masses, the Born charges and the vibrations at Γ", "program": "dft", "known_error": "In our tests on six simple semiconductors and halides, the electrons' coupling lay within 20% of the value that follows from measurements in five (listed by Devreese, arXiv:cond-mat/0004497) and was half of it in CuCl (whose measured phonon we took from memory), and holes, edges of d or f bands and compounds of Pb, Bi or Po weren't tested."}, "notes": ["Spin–orbit coupling is left out. Where an edge is made of the levels of Se, other than s levels, it can change that carrier's mass severalfold, and the other values change with the mass.", "Masses are in electron masses, at the polar phonons' energy from each band edge, and α is the Fröhlich coupling. The model leaves out short-range forces, which can trap a carrier whatever its α.", "Here k is in the reciprocal vectors of the cell that is given.", "The remaining notes are on the crystal's structure and ground state.", "In our tests on compounds of Rh, Ir, Pd, Pt or Au with oxygen or a halogen, the gap in r²SCAN was typically 30 to 50% narrower than HSE06's, which may itself be too wide."], "structure": {"cell": {"a": 8.332, "b": 5.212, "c": 15.933, "beta": 91.34}, "sites": [["Ba", "4e", 0, 0.034, 0.25], ["Pd", "4a", 0, 0, 0], ["Se", "8f", 0.1371, 0.4904, 0.0913], ["O", "8f", 0.0424, 0.217, 0.6023], ["O", "8f", 0.032, 0.2948, 0.4191], ["O", "8f", 0.1874, 0.4412, 0.1925]], "relaxed_in": "r²SCAN", "starting_structure": "a calculated one from the Materials Project"}, "values": {"electron_frohlich_coupling": 8.39, "electron_polaron_binding_meV": null, "electron_polaron_mass_m_e": null, "hole_frohlich_coupling": 4.55, "hole_polaron_binding_meV": 172, "hole_polaron_mass_m_e": 7.0, "mean_longitudinal_polar_phonon_meV": 35}, "ground_state": {"method": "r²SCAN", "program": "dft", "energy_above_hull_meV_per_atom": 0, "magnetic_order": "none"}, "notes_on_the_results": {"notes": ["ε∞ is 3.61 and ε₀ is 7.81, and 1/ε∞ − 1/ε₀, as a mean over directions, is 0.148. The longitudinal polar modes that screen most lie between 10 and 95 meV. One mean stands for them only roughly.", "Electrons, at the zone-boundary point k = (0.5, 0.5, 0): the conductivity mass is 3.5, and α uses ⟨√m⟩² = 6.5. Summed over the polar modes, α is 8.39, and with a mean phonon of 34 meV the length √(ħ/2mω) is 4.2 Å. The polaron is bound by 350 meV, and its mass is 430. With the band's anisotropy, the coupling adds to the polaron's mass, to first order, as α = 14.32 would in a round band. By direction and band, the masses run from about 1.2 to 40 or more, so one mass stands for them only roughly. The polaron's binding and mass count as no value, since so strongly coupled a carrier may well trap itself and hop, which a large polaron's model doesn't describe. Many carriers would lie further from the edge than the band was followed, so the conductivity mass and the polaron's mass are rough.", "Holes, at Γ: the conductivity mass is 2.0, and α uses ⟨√m⟩² = 2.0. Summed over the polar modes, α is 4.55, and with a mean phonon of 35 meV the length √(ħ/2mω) is 7.3 Å. The polaron is bound by 172 meV, and its mass is 7.0.", "Each band within 0.12 eV of an edge is calculated out to 0.4 Å⁻¹ from it, and interpolated smoothly between the calculated directions. The conductivity mass is from the carriers' mean squared speed in those bands, by Boltzmann's weights. Their kT is set to two fifths of the phonons' energy, so that a parabolic band's current would be carried at that energy.", "For the coupling and the range of masses, a band is taken as a parabola in each direction, which understates α and the polaron's mass where it flattens further out. Where it doesn't reach the phonons' energy, the parabola is fitted where it comes nearest to that, and is rough. In the coupling, a split-off band counts by its Boltzmann factor at 300 K, or is left out if it's over 0.04 eV away and flat in some direction. A polaron's mass is the conductivity mass times the factor that Feynman's whole solution gives for the ellipsoid that best fits its band."]}, "run_times": {"this_property": ["r²SCAN DFPT Γ-point phonons, permittivity and Born charges with their ground state (20 atoms, 48 k-points, further k-points of its own for the field's response): 67 s on 16 vCPUs (AMD EPYC).", "r²SCAN single point with band energies, 2 runs (20 atoms, 24 k-points): 15 s (bands at 105 k-points) and 24 s (bands at 189 k-points) on 16 vCPUs (AMD EPYC).", "Together these used 28 vCPU-minutes."]}}